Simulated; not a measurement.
{"formula": "Cs3RbCo2Br8", "space_group": "P-3m1", "property": "effective masses", "method": {"name": "r²SCAN+U+rVV10 without spin–orbit coupling or phonons, as the bare bands' conductivity masses, averaged over each edge's carriers at 300 K", "program": "The DFT code and BoltzTraP2 26.3.1"}, "notes": ["A carrier's mass is the harmonic mean over directions.", "The distance to the next band is the least at one k-point, among the states within 0.1 eV of the edge.", "The masses are averaged over magnetic domains.", "The moments are held in their order, which a real crystal may have lost at 300 K. Another order, even of nearly the same energy, can halve or double a heavy mass.", "Values are capped at 50 mₑ. A heavier mass is only rough, and the interpolation's noise can make it far too light.", "These masses can depend strongly on the U, and with the same U two codes differed by a quarter in one of our tests. Real carriers in such a crystal may hop as small polarons, which are left out.", "The remaining notes are on the crystal's structure and ground state.", "In our tests on five chlorides and bromides, the gap in r²SCAN with a U was up to 1.5 eV too narrow.", "r²SCAN+U+rVV10 can choose the wrong magnetic order, or give one to a crystal that really has none."], "caution": "Some of these results are doubtful; see the notes after them.", "structure": {"cell": {"a": 7.885, "c": 10.156}, "sites": [["Cs", "1a", 0, 0, 0], ["Cs", "2d", "1/3", "2/3", 0.3785], ["Rb", "1b", 0, 0, 0.5], ["Co", "2d", "1/3", "2/3", 0.8083], ["Br", "2d", "1/3", "2/3", 1.0408], ["Br", "6i", 0.1726, 0.8274, 0.7094]], "relaxed_in": "r²SCAN+U+rVV10 (U = 2.3 eV on Co)", "starting_structure": "a calculated one from the Alexandria database"}, "values": {"electron_mass_mₑ": 34, "electron_masses_by_direction_mₑ": {"in the ab plane": 29, "along c": "over 50"}, "electron_density_of_states_mass_mₑ": 9.6, "effective_density_of_conduction_states_at_300_K_per_cm3": 7.4e+20, "distance_to_the_next_conduction_band_of_its_spin_eV": 0.0, "hole_mass_mₑ": 39, "hole_masses_by_direction_mₑ": {"in the ab plane": 27, "along c": "over 50"}, "hole_density_of_states_mass_mₑ": 18, "effective_density_of_valence_states_at_300_K_per_cm3": 2e+21, "distance_to_the_next_valence_band_of_its_spin_eV": 0.0}, "ground_state": {"method": "r²SCAN+U+rVV10", "program": "dft", "energy_above_hull_meV_per_atom": 65, "magnetic_order": "antiferromagnetic"}, "notes_on_the_results": {"notes": ["Electrons: 28.7 mₑ in the ab plane and 54 along c, with a harmonic mean of 34.0. Their density-of-states mass, with all bands and valleys, is 9.58 mₑ. At the edge's own wavevector, the next band of its spin lies 0.07 eV higher. Among the states within 0.1 eV of the edge, that vertical distance falls to zero.", "Holes: 27.0 mₑ in the ab plane and 320 along c, with a harmonic mean of 38.8. Their density-of-states mass, with all bands and valleys, is 18.2 mₑ. At the edge's own wavevector, the next band of its spin lies 0.03 eV lower. Among the states within 0.1 eV of the edge, that vertical distance falls to zero.", "The magnetic cell is twice as large as the crystal's primitive cell. That folds the bands, so the next band can be the same one, brought from another wavevector.", "A check of the slopes at some points suggests that the interpolation makes the holes about 9% too heavy.", "The remaining notes are on the crystal's structure and ground state.", "The crystal's relaxation moved far from the starting structure."], "on_the_method": {"known_error": "We have no test on magnets or on bands as narrow as its electrons' and holes', whose masses depend strongly on the functional and the U, and whose real carriers often hop as small polarons."}}, "run_times": {"this_property": ["r²SCAN+U+rVV10 single point with band energies, 8 runs (28 atoms, 72 k-points, spin-polarised): from 44 s (bands at 1 k-point) to 5.8 min (bands at 160 k-points) on 16 vCPUs (Intel Xeon), summing to 29 min.", "BoltzTraP2, band interpolation and Boltzmann transport (28 atoms, 38 bands, 100 irreducible k-points): 5 s on 4 vCPUs (Intel Xeon).", "Together these used 7.7 vCPU-hours."]}}